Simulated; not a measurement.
{"formula": "HfTa5Mo6", "space_group": "Immm", "property": "plasma frequency and Fermi velocity", "method": {"name": "r²SCAN", "program": "The DFT code and BoltzTraP2 26.3.1", "known_error": "In our tests on 28 metals, its plasma frequencies missed the measured ones by 13% in the median and were mostly too high, most of all in the magnets Fe and FeSn, at 1.7 and 2.6 times the measured."}, "notes": ["BoltzTraP2 interpolated the bands from 9786 irreducible k-points. The sums over the Fermi surface are at 300 K, without spin–orbit coupling. The plasma frequency is Drude's, unscreened. All electrons are taken to have one mean free path λ, which isn't calculated. Correlations that make electrons heavier are left out."], "values": {"plasma_frequency_eV": 6.93, "rms_fermi_velocity_1e5_m_per_s": 5.97, "resistivity_times_mean_free_path_1e-16_ohm_m2": 6.96, "lowest_plasma_frequency_eV": 6.43, "highest_plasma_frequency_eV": 7.66, "resistivity_times_mean_free_path_along_best_axis_1e-16_ohm_m2": 5.91, "resistivity_times_mean_free_path_along_worst_axis_1e-16_ohm_m2": 7.97}, "structure": {"cell": {"a": 4.566, "b": 6.462, "c": 13.703}, "sites": [["Hf", "2a", 0, 0, 0], ["Ta", "2d", 0.5, 0, 0.5], ["Ta", "4i", 0, 0, 0.3331], ["Ta", "4j", 0.5, 0, 0.1667], ["Mo", "4h", 0, 0.245, 0.5], ["Mo", "8l", 0, 0.2524, 0.1686]], "relaxed_in": "r²SCAN", "starting_structure": "a calculated one from the Alexandria database"}, "ground_state": {"method": "r²SCAN", "program": "dft", "energy_above_hull_meV_per_atom": 36, "magnetic_order": "none"}, "notes_on_the_results": {"notes": ["The plasma frequency is 7.66 eV along b, 6.63 along c and 6.43 along a, with a root mean square of 6.93. On their own k-mesh, these sums have 0.87 states per eV and atom at the Fermi level.", "The resistivity times λ is 5.91 × 10⁻¹⁶ Ω m² along b, 7.35 along c and 7.97 along a, with a harmonic mean of 6.96."]}, "run_times": {"this_property": ["r²SCAN single point with band energies, 22 runs (12 atoms, 240 k-points): from 9 s (bands at 77 k-points) to 49 s (bands at 1,087 k-points) on 16 vCPUs (AMD EPYC), summing to 12 min.", "BoltzTraP2, band interpolation and Boltzmann transport, 4 runs (12 atoms, 14 bands): from 13 s (454 irreducible k-points) to 26 s (1,178 irreducible k-points) on 4 vCPUs (AMD EPYC), summing to 73 s.", "BoltzTraP2, band interpolation and Boltzmann transport, 2 runs (12 atoms, 14 bands): 89 s (3,306 irreducible k-points) and 5.4 min (9,786 irreducible k-points) on 32 vCPUs.", "Together these used 6.9 vCPU-hours."]}}